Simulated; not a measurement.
{"formula": "TiAl12", "space_group": "Im-3", "property": "orbital make-up of the electronic states", "method": {"name": "r²SCAN, with Löwdin's projections of the states", "program": "our DFT code", "known_error": "In our tests on 61 crystals, our DFT code and VASP agreed within 0.05 eV on a centre and 1 point on a share nine times in ten, but another choice of orbitals often changes a share by 10 to 60% of itself, and typically moves a centre by 0.1 eV, or by 0.3 for an early metal's d and 0.7 for a metal's p."}, "notes": ["Our DFT code projects the states on free atoms' orbitals, made orthogonal by Löwdin's method, and our own script averages over energy, so counts and shares are approximate.", "A shell's centre is the mean energy of the middle 80% of its filled states, over all its element's atoms, and its marks are the means around their 10% and 90% points. Its count includes its share of the bonds, so a formally empty shell has one too.", "Energies are from the Fermi level, and states are counted down to −17 eV. A shell may have gaps between its marks, so its centre is a mean and needn't be a level. Weight in a distant band can pull a mark far out, and the centre too.", "Densities of states are of both spins, and are converged to about 5%, except beside narrow peaks and in dips. Those at the Fermi level are averaged over about 0.1 eV, so beside a steep edge they take in its tail.", "The rest of the states lies in shells that aren't named, such as most elements' outer s, or in no orbital, as between the atoms. Most metals' empty p shells aren't projected on, so their neighbours' counts and shares take in part of that weight."], "values": {"filled_shells": {"Ti 3d": {"electrons_per_atom": 3.2, "centre_eV": -1.62, "lower_mark_eV": -4.5, "upper_mark_eV": -0.2}, "Al 3p": {"electrons_per_atom": 2.1, "centre_eV": -3.81, "lower_mark_eV": -8.2, "upper_mark_eV": -0.7}}, "states_at_the_fermi_level_per_eV_per_atom": 0.66, "mean_states_per_eV_per_atom_in_ranges_from_the_fermi_level": {"−1.5 to 0 eV": 0.48, "−0.3 to 0 eV": 0.55, "0 to 0.3 eV": 0.59, "0 to 1.5 eV": 0.35}, "shares_at_the_fermi_level_percent": {"Al 3p": 52, "Ti 3d": 29, "the rest": 19}, "states_at_the_fermi_level_per_eV_per_atom_of_its_element": {"Ti 3d": 2.51, "Al 3p": 0.37}}, "structure": {"cell": {"a": 7.599}, "sites": [["Ti", "2a", 0, 0, 0], ["Al", "24g", 0, 0.1876, 0.3077]], "relaxed_in": "r²SCAN", "starting_structure": "a calculated one, made by putting other elements into a structure from the Materials Project or the Crystallography Open Database and relaxing it with the learned potential PET-OMat"}, "ground_state": {"method": "r²SCAN", "program": "our DFT code", "energy_above_hull_meV_per_atom": 80, "magnetic_order": "none"}, "notes_on_the_results": {"notes": ["Within 1.5 eV of the Fermi level the density of states, per eV and atom and averaged over about 0.1 eV, is highest (0.66) at the Fermi level. Within 1.5 eV of the Fermi level it is lowest (0.22) at +0.50 eV."]}, "run_times": {"this_property": ["Our DFT code, r²SCAN single point with density of states (13 atoms, 7×7×7 k-mesh, 12×12×12 k-mesh for the density of states): 8 s on 16 vCPUs (AMD EPYC)."]}}